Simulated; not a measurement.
{"formula": "Y2(CN2)3", "space_group": "R-3c", "property": "Bader charges", "method": {"name": "r²SCAN, with Bader's analysis of the density", "program": "our DFT code", "known_error": "In our tests on over 100 crystals, our DFT code's and VASP's mean charges of an element differed by 0.01 e in the median, and by about 0.3 e at most, in perchlorates, where our DFT code's match a calculation with all the electrons."}, "notes": ["A Bader charge is not an oxidation state: in a salt it's usually smaller, and in an alloy it also counts how the atoms share the space.", "Our own script averages the atoms' charges, and gives any maximum of the density on a bond between two like atoms of a non-metal or metalloid to those atoms.", "The remaining notes are on the crystal's structure and ground state.", "The gap in r²SCAN is typically 20 to 30% too narrow, by our tests."], "values": {"mean_charges_e": {"Y": 2.25, "C": 1.82, "N": -1.66}, "mean_basin_volumes_Å3": {"Y": 13.5, "C": 7.0, "N": 20.0}}, "structure": {"cell": {"a": 6.451, "c": 29.738}, "sites": [["Y", "12c", 0, 0, 0.1635], ["C", "18e", 0.2926, 0, 0.25], ["N", "36f", 0.0065, 0.4143, 0.9553]], "relaxed_in": "r²SCAN", "starting_structure": "a calculated one from the Materials Project"}, "ground_state": {"method": "r²SCAN", "program": "our DFT code", "energy_above_hull_meV_per_atom": 7, "magnetic_order": "none"}, "notes_on_the_results": {"notes": ["The basins leave out 6% of the cell, where the density is under 0.001 electrons per bohr³.", "The remaining notes are on the crystal's structure and ground state.", "The crystal lies 7 meV per atom above another structure of this formula, one built by analogy with a form of Tm₂C₃N₆, in space group C2/m."]}, "run_times": {"this_property": ["Our DFT code, r²SCAN single point with Bader charges (22 atoms, 108 k-points): 18 s on 4 vCPUs (AMD EPYC)."]}}